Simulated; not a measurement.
{"formula": "Cu6ZnGa2", "space_group": "C2/m", "property": "electric field gradients and quadrupole couplings", "method": {"name": "r²SCAN", "program": "dft", "known_error": "In our tests on 74 crystals, 83 quadrupole couplings of various elements lay typically 10% from the measured ones, and within 25% four times in five, though small ones can be far off."}, "notes": ["The gradients are for atoms at rest. Vzz is the tensor's principal value of largest size. A coupling is the size of eQVzz/h, for the isotope's tabulated quadrupole moment Q (Stone, IAEA, INDC(NDS)-0833, 2021). A site's number counts its element's sites in the structure's order."], "caution": "Some of these results are doubtful; see the notes after them.", "structure": {"cell": {"a": 7.966, "b": 3.752, "c": 7.712, "beta": 105.41}, "sites": [["Cu", "4i", 0.0008, 0, 0.3354], ["Cu", "4i", 0.3349, 0, 0.1098], ["Cu", "4i", 0.3354, 0, 0.445], ["Zn", "2a", 0, 0, 0], ["Ga", "4i", 0.3262, 0, 0.7663]], "relaxed_in": "r²SCAN", "starting_structure": "a calculated one from the Alexandria database"}, "values": {"sites": {"Cu1": {"Vzz_1e21_V_per_m2": 1.35, "asymmetry": 0.1, "Vzz_axis": "at 41° to its shortest bond (to Ga)", "isotope": "63Cu", "quadrupole_coupling_size_MHz": 7.19, "highest_NQR_line_MHz": 3.6}, "Cu2": {"Vzz_1e21_V_per_m2": 2.13, "asymmetry": 0.26, "Vzz_axis": "at 48° to its shortest bond (to Zn)", "isotope": "63Cu", "quadrupole_coupling_size_MHz": 11.3, "highest_NQR_line_MHz": 5.73}, "Cu3": {"Vzz_1e21_V_per_m2": 1.27, "asymmetry": 0.26, "Vzz_axis": "along its bonds to Cu and Ga", "isotope": "63Cu", "quadrupole_coupling_size_MHz": 6.77, "highest_NQR_line_MHz": 3.42}, "Zn": {"Vzz_1e21_V_per_m2": -1.15, "asymmetry": 0.58, "isotope": "67Zn", "quadrupole_coupling_size_MHz": 3.39, "highest_NQR_line_MHz": 0.963}, "Ga": {"Vzz_1e21_V_per_m2": -0.23, "asymmetry": 0.08, "isotope": "69Ga", "quadrupole_coupling_size_MHz": 0.936, "highest_NQR_line_MHz": 0.468}}}, "ground_state": {"method": "r²SCAN", "program": "dft", "energy_above_hull_meV_per_atom": 28, "magnetic_order": "none"}, "notes_on_the_results": {"notes": ["By Löwdin's projections, Cu1's d orbitals hold 9.76 electrons, and dxy + dx²−y² − (dxz + dyz)/2 − dz² is +0.02, with z along the axis of Vzz; Cu2's d orbitals hold 9.76 electrons, and dxy + dx²−y² − (dxz + dyz)/2 − dz² is +0.02, with z along the axis of Vzz; Cu3's d orbitals hold 9.76 electrons, and dxy + dx²−y² − (dxz + dyz)/2 − dz² is +0.02, with z along the axis of Vzz. These counts move charge from anions to cations, so they compare only between sites with like neighbours, and to about 0.03 electron. A positive imbalance makes Vzz more positive, but uneven p orbitals, which aren't counted, often outweigh it.", "At Zn and Ga, a coarser mesh of k-points may change the gradient by up to a quarter, or by 0.04 × 10²¹ V/m² where it is small."]}, "run_times": {"this_property": ["r²SCAN single point with electric field gradients, 2 runs (9 atoms): 34 s (1,920 k-points) and 74 s (3,888 k-points) on 16 vCPUs (AMD EPYC).", "r²SCAN single point (9 atoms, 800 k-points): 25 s on 16 vCPUs (AMD EPYC).", "Together these used 35 vCPU-minutes."]}}